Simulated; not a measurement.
{"material": "monolayer MoS₂ on Cu(111)", "family": "contacts to monolayer semiconductors", "design": {"channel": "MoS2", "contact": "Cu", "face": null}, "system": "monolayer MoS₂ on Cu(111)", "channel": "MoS₂", "contact": "Cu", "contact_structure": "fcc", "contact_face": "(111)", "method": "One unstrained sheet on a slab of the contact, relaxed in r²SCAN+rVV10 by our DFT code, with 0.1 eV of Gaussian smearing, from a structure that the learned potential PET-MAD had chosen and relaxed. The free sheet's HSE06 band edges, with spin–orbit shifts from r²SCAN in VASP, are placed by the electrostatic potential at the sheet's innermost atoms. The values are the cells' weighted mean.", "check_against_measurements": {"summary": "Against published spectra of 18 monolayers on clean conductors (such as those of Bruix et al.), hole barriers were 0.20 eV off (root mean square, and 0.64 at worst), and the change from one channel to another 0.13 eV off, while three monolayer transistors' electron barriers (Xing et al. and Liu et al.) were 0.16 to 0.63 eV under the calculated ones. The change from one contact to another is much less sure: in those spectra it was 0.23 eV off, no better than predicting no change (0.20), and in devices, mostly of thicker flakes that were calculated as one sheet, it was 0.34 eV off against 0.42, a gain that rests on one laboratory's series, with only 5 of 14 large calculated changes measured at half their size or more. One more measured contact gave no result, as its relaxation didn't settle. A later comparison, with one spectrum each of MoSSe, WSSe, PtTe₂, phosphorene, arsenene and PbI₂ (such as that of Sakano et al.), was worse: their hole barriers were 0.38 eV off (0.73 for phosphorene), and a change of channel 0.41 eV, against 0.73 for predicting none. Beyond those, only the dichalcogenides of Mo and W, PtSe₂, InSe and GaSe were compared. The other properties, the metallic compounds and most of the other contacts weren't.", "properties": {"electron barrier": {"bar": "missed, with an error of 0.23 eV in a change of contact in spectra, against 0.20 for predicting no change, though it met the bar in devices and, over all the spectra, for a change of channel", "least_change_taken_as_resolved": "0.45 eV"}, "hole barrier": {"bar": "missed, with an error of 0.23 eV in a change of contact in spectra, against 0.20 for predicting no change, though it met the bar in devices and, over all the spectra, for a change of channel", "least_change_taken_as_resolved": "0.45 eV"}}, "failed": {"a barrier's change between two contacts, against spectra": "an error in a change of 0.23 eV, against a bar of 0.40 and 0.20 for predicting no change, though it beat that against devices"}}, "limits": "This is an ideal, clean and static contact to an undoped sheet, unlike a metal that is evaporated straight onto one. The free sheet's edges are moved rigidly, which leaves out the contact's screening of the gap and the mixing of their states. Barriers read from transistors can be far lower. Only pure Fe, Co and Ni have spin, and no charge density wave is looked for. The sheet can shift one thin slab's work function by up to about 0.3 eV.", "caution": "Some of these results are doubtful; see the notes after them.", "definitions": "The electron barrier is the sheet's conduction edge less the Fermi level, and the hole barrier the Fermi level less its valence edge. The spacing is between the two facing planes of atoms. The work of separation parts the two without letting either relax.", "free_sheet": {"structure": "2H", "lattice_A": [3.172, 3.172], "ionisation_energy_eV": 6.305, "electron_affinity_eV": 4.228}, "values": {"electron_barrier_eV": 0.493, "hole_barrier_eV": 1.585, "work_function_of_slab_underside_eV": 4.919, "vacuum_level_change_on_adding_sheet_eV": -0.204, "rigid_work_of_separation_J_per_m2": 1.027, "spacing_between_outer_planes_A": 2.309}, "cells": [{"contact_thickness": "5 planes", "contact_strains": [0.0012, 0.0012], "area_A2": 104.58, "weight": 0.5, "values": {"electron_barrier_eV": 0.475, "hole_barrier_eV": 1.603, "work_function_of_slab_underside_eV": 4.923, "vacuum_level_change_on_adding_sheet_eV": -0.231, "rigid_work_of_separation_J_per_m2": 1.023, "spacing_between_outer_planes_A": 2.309}, "largest_force_eV_per_A": 0.015, "structure_from_learned_potential": {"cell_A": [[0.0, 10.989, 0.0], [-9.517, -5.495, 0.0], [0.0, 0.0, 27.616]], "symbols": ["Mo", "S", "S", "Mo", "S", "S", "Mo", "S", "S", "Mo", "S", "S", "Mo", "S", "S", "Mo", "S", "S", "Mo", "S", "S", "Mo", "S", "S", "Mo", "S", "S", "Mo", "S", "S", "Mo", "S", "S", "Mo", "S", "S", "Cu", "Cu", "Cu", "Cu", "Cu", "Cu", "Cu", "Cu", "Cu", "Cu", "Cu", "Cu", "Cu", "Cu", "Cu", "Cu", "Cu", "Cu", "Cu", "Cu", "Cu", "Cu", "Cu", "Cu", "Cu", "Cu", "Cu", "Cu", "Cu", "Cu", "Cu", "Cu", "Cu", "Cu", "Cu", "Cu", "Cu", "Cu", "Cu", "Cu", "Cu", "Cu", "Cu", "Cu", "Cu", "Cu", "Cu", "Cu", "Cu", "Cu", "Cu", "Cu", "Cu", "Cu", "Cu", "Cu", "Cu", "Cu", "Cu", "Cu", "Cu", "Cu", "Cu", "Cu", "Cu", "Cu", "Cu", "Cu", "Cu", "Cu", "Cu", "Cu", "Cu", "Cu", "Cu", "Cu", "Cu", "Cu", "Cu", "Cu", "Cu", "Cu", "Cu", "Cu", "Cu", "Cu", "Cu", "Cu", "Cu", "Cu", "Cu", "Cu", "Cu", "Cu", "Cu"], "positions_A": [[-11.949, -1.772, 19.01], [-11.944, 0.055, 20.579], [-11.944, 0.081, 17.437], [-8.774, -1.77, 18.994], [-8.765, 0.05, 20.565], [-8.776, 0.078, 17.398], [-10.354, 0.979, 19.028], [-10.35, 2.797, 20.611], [-10.371, 2.826, 17.481], [-11.946, 3.724, 19.067], [-11.948, 5.565, 20.616], [-11.947, 5.536, 17.482], [-7.192, 0.974, 19.008], [-7.179, 2.799, 20.576], [-7.198, 2.816, 17.423], [-8.778, 3.721, 19.04], [-8.77, 5.562, 20.588], [-8.796, 5.546, 17.452], [-10.369, 6.47, 19.038], [-10.356, 8.319, 20.568], [-10.376, 8.288, 17.414], [-4.011, 0.972, 19.037], [-4.017, 2.816, 20.577], [-4.014, 2.792, 17.422], [-5.603, 3.723, 19.009], [-5.61, 5.55, 20.575], [-5.595, 5.558, 17.415], [-7.188, 6.471, 19.011], [-7.203, 8.3, 20.565], [-7.176, 8.292, 17.399], [-4.019, 6.472, 19.029], [-4.031, 8.294, 20.605], [-3.993, 8.309, 17.473], [-5.605, 9.21, 19.026], [-5.612, 11.045, 20.579], [-5.58, 11.038, 17.439], [-8.492, -3.18, 15.179], [-6.042, -2.866, 15.192], [-7.524, -0.85, 15.171], [-9.031, 1.119, 15.191], [-5.018, -0.529, 15.201], [-6.501, 1.456, 15.17], [-7.994, 3.427, 15.19], [-2.485, -0.266, 15.205], [-3.981, 1.781, 15.188], [-5.505, 3.761, 15.149], [-7.008, 5.765, 15.167], [0.04, -0.021, 15.202], [-1.462, 2.043, 15.197], [-3.013, 4.065, 15.162], [-4.555, 6.079, 15.179], [-0.508, 4.328, 15.173], [-2.049, 6.343, 15.198], [-3.545, 8.402, 15.204], [-1.006, 8.645, 15.205], [-0.167, 1.446, 13.153], [-7.179, -3.759, 13.153], [-8.682, -1.735, 13.153], [-0.668, 5.784, 13.153], [-6.178, -1.446, 13.153], [-7.68, 0.578, 13.153], [-9.183, 2.603, 13.153], [-3.673, -1.157, 13.153], [-5.176, 0.868, 13.153], [-6.678, 2.892, 13.153], [-8.181, 4.916, 13.153], [-1.169, 10.122, 13.153], [-2.671, 1.157, 13.153], [-4.174, 3.181, 13.153], [-5.677, 5.205, 13.153], [-1.67, 3.47, 13.153], [-3.172, 5.495, 13.153], [-4.675, 7.519, 13.153], [-2.17, 7.808, 13.153], [-1.336, 0.578, 11.101], [-8.348, -4.627, 11.101], [-0.334, 2.892, 11.101], [-1.837, 4.916, 11.101], [-7.346, -2.314, 11.101], [-8.849, -0.289, 11.101], [-0.835, 7.23, 11.101], [-4.842, -2.024, 11.101], [-6.345, 0.0, 11.101], [-7.847, 2.024, 11.101], [-9.35, 4.049, 11.101], [-2.338, 9.254, 11.101], [-3.84, 0.289, 11.101], [-5.343, 2.314, 11.101], [-6.846, 4.338, 11.101], [-2.838, 2.603, 11.101], [-4.341, 4.627, 11.101], [-5.844, 6.651, 11.101], [-3.339, 6.94, 11.101], [-2.504, -0.289, 9.043], [0.0, 0.0, 9.043], [-1.503, 2.024, 9.043], [-3.005, 4.049, 9.043], [-8.515, -3.181, 9.043], [-0.501, 4.338, 9.043], [-2.004, 6.362, 9.043], [-6.011, -2.892, 9.043], [-7.513, -0.868, 9.043], [-9.016, 1.157, 9.043], [-1.002, 8.676, 9.043], [-3.506, 8.386, 9.043], [-5.009, -0.578, 9.043], [-6.512, 1.446, 9.043], [-8.014, 3.47, 9.043], [-4.007, 1.735, 9.043], [-5.51, 3.759, 9.043], [-7.012, 5.784, 9.043], [-4.508, 6.073, 9.043], [-3.673, -1.157, 7.0], [-1.169, 10.122, 7.0], [-2.671, 1.157, 7.0], [-4.174, 3.181, 7.0], [-0.167, 1.446, 7.0], [-1.67, 3.47, 7.0], [-3.172, 5.495, 7.0], [-7.179, -3.759, 7.0], [-8.682, -1.735, 7.0], [-0.668, 5.784, 7.0], [-2.17, 7.808, 7.0], [-4.675, 7.519, 7.0], [-6.178, -1.446, 7.0], [-7.68, 0.578, 7.0], [-9.183, 2.603, 7.0], [-5.176, 0.868, 7.0], [-6.678, 2.892, 7.0], [-8.181, 4.916, 7.0], [-5.677, 5.205, 7.0]]}, "structure_after_dft": {"cell_A": [[0.0, 10.989, 0.0], [-9.517, -5.495, 0.0], [0.0, 0.0, 27.616]], "symbols": ["Mo", "S", "S", "Mo", "S", "S", "Mo", "S", "S", "Mo", "S", "S", "Mo", "S", "S", "Mo", "S", "S", "Mo", "S", "S", "Mo", "S", "S", "Mo", "S", "S", "Mo", "S", "S", "Mo", "S", "S", "Mo", "S", "S", "Cu", "Cu", "Cu", "Cu", "Cu", "Cu", "Cu", "Cu", "Cu", "Cu", "Cu", "Cu", "Cu", "Cu", "Cu", "Cu", "Cu", "Cu", "Cu", "Cu", "Cu", "Cu", "Cu", "Cu", "Cu", "Cu", "Cu", "Cu", "Cu", "Cu", "Cu", "Cu", "Cu", "Cu", "Cu", "Cu", "Cu", "Cu", "Cu", "Cu", "Cu", "Cu", "Cu", "Cu", "Cu", "Cu", "Cu", "Cu", "Cu", "Cu", "Cu", "Cu", "Cu", "Cu", "Cu", "Cu", "Cu", "Cu", "Cu", "Cu", "Cu", "Cu", "Cu", "Cu", "Cu", "Cu", "Cu", "Cu", "Cu", "Cu", "Cu", "Cu", "Cu", "Cu", "Cu", "Cu", "Cu", "Cu", "Cu", "Cu", "Cu", "Cu", "Cu", "Cu", "Cu", "Cu", "Cu", "Cu", "Cu", "Cu", "Cu", "Cu", "Cu", "Cu", "Cu"], "positions_A": [[-11.945, -1.769, 19.04], [-11.943, 0.053, 20.611], [-11.928, 0.096, 17.474], [-8.777, -1.771, 19.032], [-8.759, 0.049, 20.597], [-8.778, 0.086, 17.447], [-10.353, 0.985, 19.073], [-10.344, 2.798, 20.656], [-10.378, 2.836, 17.524], [-11.945, 3.722, 19.12], [-11.953, 5.568, 20.659], [-11.95, 5.521, 17.528], [-7.184, 0.971, 19.041], [-7.171, 2.8, 20.598], [-7.218, 2.82, 17.459], [-8.783, 3.726, 19.08], [-8.767, 5.565, 20.625], [-8.822, 5.548, 17.492], [-10.372, 6.47, 19.085], [-10.36, 8.325, 20.603], [-10.382, 8.276, 17.457], [-4.015, 0.962, 19.076], [-4.02, 2.82, 20.596], [-4.01, 2.771, 17.458], [-5.603, 3.721, 19.026], [-5.611, 5.545, 20.59], [-5.59, 5.569, 17.449], [-7.196, 6.469, 19.041], [-7.206, 8.295, 20.595], [-7.175, 8.293, 17.444], [-4.01, 6.475, 19.063], [-4.033, 8.285, 20.646], [-3.977, 8.312, 17.514], [-5.598, 9.206, 19.069], [-5.614, 11.042, 20.616], [-5.572, 11.017, 17.477], [-8.495, -3.183, 15.138], [-6.053, -2.876, 15.164], [-7.52, -0.86, 15.127], [-9.019, 1.108, 15.172], [-5.021, -0.526, 15.196], [-6.493, 1.451, 15.132], [-7.981, 3.412, 15.18], [-2.482, -0.258, 15.224], [-3.978, 1.795, 15.179], [-5.503, 3.758, 15.113], [-7.007, 5.755, 15.136], [0.05, -0.025, 15.206], [-1.457, 2.056, 15.182], [-3.016, 4.069, 15.129], [-4.567, 6.07, 15.162], [-0.503, 4.334, 15.128], [-2.054, 6.335, 15.193], [-3.558, 8.398, 15.218], [-1.001, 8.634, 15.222], [-0.167, 1.446, 13.132], [-7.179, -3.759, 13.132], [-8.682, -1.735, 13.132], [-0.668, 5.784, 13.132], [-6.178, -1.446, 13.132], [-7.68, 0.578, 13.132], [-9.183, 2.603, 13.132], [-3.673, -1.157, 13.132], [-5.176, 0.868, 13.132], [-6.678, 2.892, 13.132], [-8.181, 4.916, 13.132], [-1.169, 10.122, 13.132], [-2.671, 1.157, 13.132], [-4.174, 3.181, 13.132], [-5.677, 5.205, 13.132], [-1.67, 3.47, 13.132], [-3.172, 5.495, 13.132], [-4.675, 7.519, 13.132], [-2.17, 7.808, 13.132], [-1.336, 0.578, 11.082], [-8.348, -4.627, 11.082], [-0.334, 2.892, 11.082], [-1.837, 4.916, 11.082], [-7.346, -2.314, 11.082], [-8.849, -0.289, 11.082], [-0.835, 7.23, 11.082], [-4.842, -2.024, 11.082], [-6.345, 0.0, 11.082], [-7.847, 2.024, 11.082], [-9.35, 4.049, 11.082], [-2.338, 9.254, 11.082], [-3.84, 0.289, 11.082], [-5.343, 2.314, 11.082], [-6.846, 4.338, 11.082], [-2.838, 2.603, 11.082], [-4.341, 4.627, 11.082], [-5.844, 6.651, 11.082], [-3.339, 6.94, 11.082], [-2.504, -0.289, 9.034], [0.0, 0.0, 9.034], [-1.503, 2.024, 9.034], [-3.005, 4.049, 9.034], [-8.515, -3.181, 9.034], [-0.501, 4.338, 9.034], [-2.004, 6.362, 9.034], [-6.011, -2.892, 9.034], [-7.513, -0.868, 9.034], [-9.016, 1.157, 9.034], [-1.002, 8.676, 9.034], [-3.506, 8.386, 9.034], [-5.009, -0.578, 9.034], [-6.512, 1.446, 9.034], [-8.014, 3.47, 9.034], [-4.007, 1.735, 9.034], [-5.51, 3.759, 9.034], [-7.012, 5.784, 9.034], [-4.508, 6.073, 9.034], [-3.673, -1.157, 6.996], [-1.169, 10.122, 6.996], [-2.671, 1.157, 6.996], [-4.174, 3.181, 6.996], [-0.167, 1.446, 6.996], [-1.67, 3.47, 6.996], [-3.172, 5.495, 6.996], [-7.179, -3.759, 6.996], [-8.682, -1.735, 6.996], [-0.668, 5.784, 6.996], [-2.17, 7.808, 6.996], [-4.675, 7.519, 6.996], [-6.178, -1.446, 6.996], [-7.68, 0.578, 6.996], [-9.183, 2.603, 6.996], [-5.176, 0.868, 6.996], [-6.678, 2.892, 6.996], [-8.181, 4.916, 6.996], [-5.677, 5.205, 6.996]]}}, {"contact_thickness": "6 planes", "contact_strains": [0.0012, 0.0012], "area_A2": 104.58, "weight": 0.5, "values": {"electron_barrier_eV": 0.511, "hole_barrier_eV": 1.567, "work_function_of_slab_underside_eV": 4.914, "vacuum_level_change_on_adding_sheet_eV": -0.177, "rigid_work_of_separation_J_per_m2": 1.031, "spacing_between_outer_planes_A": 2.309}, "largest_force_eV_per_A": 0.02, "structure_from_learned_potential": {"cell_A": [[0.0, 10.989, 0.0], [-9.517, -5.495, 0.0], [0.0, 0.0, 29.685]], "symbols": ["Mo", "S", "S", "Mo", "S", "S", "Mo", "S", "S", "Mo", "S", "S", "Mo", "S", "S", "Mo", "S", "S", "Mo", "S", "S", "Mo", "S", "S", "Mo", "S", "S", "Mo", "S", "S", "Mo", "S", "S", "Mo", "S", "S", "Cu", "Cu", "Cu", "Cu", "Cu", "Cu", "Cu", "Cu", "Cu", "Cu", "Cu", "Cu", "Cu", "Cu", "Cu", "Cu", "Cu", "Cu", "Cu", "Cu", "Cu", "Cu", "Cu", "Cu", "Cu", "Cu", "Cu", "Cu", "Cu", "Cu", "Cu", "Cu", "Cu", "Cu", "Cu", "Cu", "Cu", "Cu", "Cu", "Cu", "Cu", "Cu", "Cu", "Cu", "Cu", "Cu", "Cu", "Cu", "Cu", "Cu", "Cu", "Cu", "Cu", "Cu", "Cu", "Cu", "Cu", "Cu", "Cu", "Cu", "Cu", "Cu", "Cu", "Cu", "Cu", "Cu", "Cu", "Cu", "Cu", "Cu", "Cu", "Cu", "Cu", "Cu", "Cu", "Cu", "Cu", "Cu", "Cu", "Cu", "Cu", "Cu", "Cu", "Cu", "Cu", "Cu", "Cu", "Cu", "Cu", "Cu", "Cu", "Cu", "Cu", "Cu", "Cu", "Cu", "Cu", "Cu", "Cu", "Cu", "Cu", "Cu", "Cu", "Cu", "Cu", "Cu", "Cu", "Cu", "Cu", "Cu", "Cu", "Cu", "Cu", "Cu"], "positions_A": [[-11.951, -1.773, 21.083], [-11.946, 0.055, 22.651], [-11.946, 0.08, 19.509], [-8.776, -1.771, 21.067], [-8.768, 0.049, 22.638], [-8.778, 0.076, 19.471], [-10.357, 0.977, 21.1], [-10.354, 2.797, 22.681], [-10.372, 2.824, 19.552], [-11.948, 3.723, 21.136], [-11.95, 5.563, 22.685], [-11.95, 5.536, 19.554], [-7.193, 0.974, 21.081], [-7.182, 2.799, 22.649], [-7.2, 2.815, 19.495], [-8.78, 3.72, 21.111], [-8.773, 5.56, 22.66], [-8.798, 5.546, 19.524], [-10.37, 6.47, 21.11], [-10.359, 8.316, 22.641], [-10.378, 8.288, 19.486], [-4.014, 0.971, 21.108], [-4.019, 2.814, 22.649], [-4.016, 2.791, 19.495], [-5.605, 3.722, 21.082], [-5.611, 5.55, 22.648], [-5.598, 5.557, 19.488], [-7.19, 6.469, 21.084], [-7.204, 8.3, 22.638], [-7.18, 8.29, 19.472], [-4.02, 6.471, 21.101], [-4.032, 8.294, 22.675], [-3.997, 8.307, 19.544], [-5.607, 9.209, 21.098], [-5.613, 11.044, 22.651], [-5.583, 11.037, 19.511], [-8.492, -3.181, 17.253], [-6.042, -2.866, 17.266], [-7.525, -0.851, 17.245], [-9.032, 1.118, 17.266], [-5.019, -0.53, 17.274], [-6.502, 1.456, 17.244], [-7.994, 3.427, 17.264], [-2.486, -0.266, 17.278], [-3.981, 1.78, 17.262], [-5.505, 3.76, 17.222], [-7.008, 5.764, 17.241], [0.04, -0.022, 17.275], [-1.462, 2.043, 17.272], [-3.013, 4.064, 17.235], [-4.555, 6.078, 17.252], [-0.508, 4.327, 17.247], [-2.049, 6.342, 17.272], [-3.545, 8.401, 17.276], [-1.006, 8.645, 17.277], [-0.167, 1.446, 15.225], [-7.179, -3.759, 15.225], [-8.682, -1.735, 15.225], [-0.668, 5.784, 15.225], [-6.178, -1.446, 15.225], [-7.68, 0.578, 15.225], [-9.183, 2.603, 15.225], [-3.673, -1.157, 15.225], [-5.176, 0.868, 15.225], [-6.678, 2.892, 15.225], [-8.181, 4.916, 15.225], [-1.169, 10.122, 15.225], [-2.671, 1.157, 15.225], [-4.174, 3.181, 15.225], [-5.677, 5.205, 15.225], [-1.67, 3.47, 15.225], [-3.172, 5.495, 15.225], [-4.675, 7.519, 15.225], [-2.17, 7.808, 15.225], [-1.336, 0.578, 13.169], [-8.348, -4.627, 13.169], [-0.334, 2.892, 13.169], [-1.837, 4.916, 13.169], [-7.346, -2.314, 13.169], [-8.849, -0.289, 13.169], [-0.835, 7.23, 13.169], [-4.842, -2.024, 13.169], [-6.345, 0.0, 13.169], [-7.847, 2.024, 13.169], [-9.35, 4.049, 13.169], [-2.338, 9.254, 13.169], [-3.84, 0.289, 13.169], [-5.343, 2.314, 13.169], [-6.846, 4.338, 13.169], [-2.838, 2.603, 13.169], [-4.341, 4.627, 13.169], [-5.844, 6.651, 13.169], [-3.339, 6.94, 13.169], [-2.504, -0.289, 11.103], [0.0, 0.0, 11.103], [-1.503, 2.024, 11.103], [-3.005, 4.049, 11.103], [-8.515, -3.181, 11.103], [-0.501, 4.338, 11.103], [-2.004, 6.362, 11.103], [-6.011, -2.892, 11.103], [-7.513, -0.868, 11.103], [-9.016, 1.157, 11.103], [-1.002, 8.676, 11.103], [-3.506, 8.386, 11.103], [-5.009, -0.578, 11.103], [-6.512, 1.446, 11.103], [-8.014, 3.47, 11.103], [-4.007, 1.735, 11.103], [-5.51, 3.759, 11.103], [-7.012, 5.784, 11.103], [-4.508, 6.073, 11.103], [-3.673, -1.157, 9.044], [-1.169, 10.122, 9.044], [-2.671, 1.157, 9.044], [-4.174, 3.181, 9.044], [-0.167, 1.446, 9.044], [-1.67, 3.47, 9.044], [-3.172, 5.495, 9.044], [-7.179, -3.759, 9.044], [-8.682, -1.735, 9.044], [-0.668, 5.784, 9.044], [-2.17, 7.808, 9.044], [-4.675, 7.519, 9.044], [-6.178, -1.446, 9.044], [-7.68, 0.578, 9.044], [-9.183, 2.603, 9.044], [-5.176, 0.868, 9.044], [-6.678, 2.892, 9.044], [-8.181, 4.916, 9.044], [-5.677, 5.205, 9.044], [-4.842, -2.024, 7.0], [-2.338, 9.254, 7.0], [-3.84, 0.289, 7.0], [-5.343, 2.314, 7.0], [-1.336, 0.578, 7.0], [-2.838, 2.603, 7.0], [-4.341, 4.627, 7.0], [-8.348, -4.627, 7.0], [-0.334, 2.892, 7.0], [-1.837, 4.916, 7.0], [-3.339, 6.94, 7.0], [-5.844, 6.651, 7.0], [-7.346, -2.314, 7.0], [-8.849, -0.289, 7.0], [-0.835, 7.23, 7.0], [-6.345, 0.0, 7.0], [-7.847, 2.024, 7.0], [-9.35, 4.049, 7.0], [-6.846, 4.338, 7.0]]}, "structure_after_dft": {"cell_A": [[0.0, 10.989, 0.0], [-9.517, -5.495, 0.0], [0.0, 0.0, 29.685]], "symbols": ["Mo", "S", "S", "Mo", "S", "S", "Mo", "S", "S", "Mo", "S", "S", "Mo", "S", "S", "Mo", "S", "S", "Mo", "S", "S", "Mo", "S", "S", "Mo", "S", "S", "Mo", "S", "S", "Mo", "S", "S", "Mo", "S", "S", "Cu", "Cu", "Cu", "Cu", "Cu", "Cu", "Cu", "Cu", "Cu", "Cu", "Cu", "Cu", "Cu", "Cu", "Cu", "Cu", "Cu", "Cu", "Cu", "Cu", "Cu", "Cu", "Cu", "Cu", "Cu", "Cu", "Cu", "Cu", "Cu", "Cu", "Cu", "Cu", "Cu", "Cu", "Cu", "Cu", "Cu", "Cu", "Cu", "Cu", "Cu", "Cu", "Cu", "Cu", "Cu", "Cu", "Cu", "Cu", "Cu", "Cu", "Cu", "Cu", "Cu", "Cu", "Cu", "Cu", "Cu", "Cu", "Cu", "Cu", "Cu", "Cu", "Cu", "Cu", "Cu", "Cu", "Cu", "Cu", "Cu", "Cu", "Cu", "Cu", "Cu", "Cu", "Cu", "Cu", "Cu", "Cu", "Cu", "Cu", "Cu", "Cu", "Cu", "Cu", "Cu", "Cu", "Cu", "Cu", "Cu", "Cu", "Cu", "Cu", "Cu", "Cu", "Cu", "Cu", "Cu", "Cu", "Cu", "Cu", "Cu", "Cu", "Cu", "Cu", "Cu", "Cu", "Cu", "Cu", "Cu", "Cu", "Cu", "Cu", "Cu", "Cu"], "positions_A": [[-11.947, -1.77, 21.109], [-11.946, 0.052, 22.679], [-11.93, 0.095, 19.542], [-8.78, -1.772, 21.102], [-8.761, 0.048, 22.667], [-8.781, 0.084, 19.515], [-10.354, 0.984, 21.142], [-10.346, 2.797, 22.725], [-10.38, 2.835, 19.593], [-11.947, 3.721, 21.19], [-11.955, 5.567, 22.729], [-11.952, 5.52, 19.597], [-7.187, 0.97, 21.11], [-7.173, 2.8, 22.666], [-7.22, 2.818, 19.527], [-8.785, 3.725, 21.149], [-8.769, 5.564, 22.694], [-8.824, 5.547, 19.561], [-10.375, 6.469, 21.155], [-10.362, 8.324, 22.672], [-10.384, 8.276, 19.526], [-4.016, 0.961, 21.145], [-4.023, 2.819, 22.663], [-4.012, 2.77, 19.526], [-5.606, 3.72, 21.094], [-5.613, 5.544, 22.658], [-5.593, 5.569, 19.516], [-7.199, 6.469, 21.11], [-7.208, 8.294, 22.664], [-7.178, 8.292, 19.512], [-4.012, 6.474, 21.131], [-4.035, 8.284, 22.715], [-3.979, 8.312, 19.583], [-5.6, 9.205, 21.138], [-5.616, 11.041, 22.684], [-5.574, 11.016, 19.546], [-8.495, -3.183, 17.207], [-6.053, -2.876, 17.232], [-7.521, -0.86, 17.196], [-9.019, 1.109, 17.24], [-5.022, -0.526, 17.264], [-6.493, 1.451, 17.201], [-7.981, 3.413, 17.249], [-2.482, -0.258, 17.29], [-3.978, 1.794, 17.248], [-5.502, 3.758, 17.183], [-7.007, 5.755, 17.206], [0.05, -0.025, 17.273], [-1.458, 2.056, 17.251], [-3.016, 4.069, 17.198], [-4.567, 6.07, 17.231], [-0.503, 4.333, 17.198], [-2.053, 6.335, 17.26], [-3.557, 8.398, 17.284], [-1.001, 8.634, 17.288], [-0.167, 1.446, 15.202], [-7.179, -3.759, 15.202], [-8.682, -1.735, 15.202], [-0.668, 5.784, 15.202], [-6.178, -1.446, 15.202], [-7.68, 0.578, 15.202], [-9.183, 2.603, 15.202], [-3.673, -1.157, 15.202], [-5.176, 0.868, 15.202], [-6.678, 2.892, 15.202], [-8.181, 4.916, 15.202], [-1.169, 10.122, 15.202], [-2.671, 1.157, 15.202], [-4.174, 3.181, 15.202], [-5.677, 5.205, 15.202], [-1.67, 3.47, 15.202], [-3.172, 5.495, 15.202], [-4.675, 7.519, 15.202], [-2.17, 7.808, 15.202], [-1.336, 0.578, 13.15], [-8.348, -4.627, 13.15], [-0.334, 2.892, 13.15], [-1.837, 4.916, 13.15], [-7.346, -2.314, 13.15], [-8.849, -0.289, 13.15], [-0.835, 7.23, 13.15], [-4.842, -2.024, 13.15], [-6.345, 0.0, 13.15], [-7.847, 2.024, 13.15], [-9.35, 4.049, 13.15], [-2.338, 9.254, 13.15], [-3.84, 0.289, 13.15], [-5.343, 2.314, 13.15], [-6.846, 4.338, 13.15], [-2.838, 2.603, 13.15], [-4.341, 4.627, 13.15], [-5.844, 6.651, 13.15], [-3.339, 6.94, 13.15], [-2.504, -0.289, 11.095], [0.0, 0.0, 11.095], [-1.503, 2.024, 11.095], [-3.005, 4.049, 11.095], [-8.515, -3.181, 11.095], [-0.501, 4.338, 11.095], [-2.004, 6.362, 11.095], [-6.011, -2.892, 11.095], [-7.513, -0.868, 11.095], [-9.016, 1.157, 11.095], [-1.002, 8.676, 11.095], [-3.506, 8.386, 11.095], [-5.009, -0.578, 11.095], [-6.512, 1.446, 11.095], [-8.014, 3.47, 11.095], [-4.007, 1.735, 11.095], [-5.51, 3.759, 11.095], [-7.012, 5.784, 11.095], [-4.508, 6.073, 11.095], [-3.673, -1.157, 9.044], [-1.169, 10.122, 9.044], [-2.671, 1.157, 9.044], [-4.174, 3.181, 9.044], [-0.167, 1.446, 9.044], [-1.67, 3.47, 9.044], [-3.172, 5.495, 9.044], [-7.179, -3.759, 9.044], [-8.682, -1.735, 9.044], [-0.668, 5.784, 9.044], [-2.17, 7.808, 9.044], [-4.675, 7.519, 9.044], [-6.178, -1.446, 9.044], [-7.68, 0.578, 9.044], [-9.183, 2.603, 9.044], [-5.176, 0.868, 9.044], [-6.678, 2.892, 9.044], [-8.181, 4.916, 9.044], [-5.677, 5.205, 9.044], [-4.842, -2.024, 7.007], [-2.338, 9.254, 7.007], [-3.84, 0.289, 7.007], [-5.343, 2.314, 7.007], [-1.336, 0.578, 7.007], [-2.838, 2.603, 7.007], [-4.341, 4.627, 7.007], [-8.348, -4.627, 7.007], [-0.334, 2.892, 7.007], [-1.837, 4.916, 7.007], [-3.339, 6.94, 7.007], [-5.844, 6.651, 7.007], [-7.346, -2.314, 7.007], [-8.849, -0.289, 7.007], [-0.835, 7.23, 7.007], [-6.345, 0.0, 7.007], [-7.847, 2.024, 7.007], [-9.35, 4.049, 7.007], [-6.846, 4.338, 7.007]]}}], "notes_on_the_results": {"notes": ["the sheet is chemically bound, by over 1 J/m², so mixed states may lie in its gap, and the barriers only say where the free sheet's edges would lie"]}, "run_times": ["starting structure from the learned potential PET-MAD, 2 runs (131 to 150 atoms): 47 s each on 16 vCPUs (AMD EPYC).", "r²SCAN+rVV10 relaxation in our DFT code, 2 runs (131 to 150 atoms): 880 to 1,597 s each on 60 vCPUs (AMD EPYC).", "r²SCAN+rVV10 single point in our DFT code, 2 runs (131 to 150 atoms): 456 to 528 s each on 60 vCPUs (AMD EPYC).", "r²SCAN+rVV10 single points on the whole and its two parts in our DFT code, 2 runs (131 to 150 atoms): 254 to 310 s each on 60 vCPUs (AMD EPYC)."]}